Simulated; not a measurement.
{"formula": "FrBi(CO3)2", "space_group": "C2/c", "property": "spin–orbit splittings at the band edges", "method": {"name": "r²SCAN with spin–orbit coupling", "program": "dft", "known_error": "In our tests on 11 semiconductors with no atom heavier than tellurium, r²SCAN's split-off energies were typically 5% under the measured ones (in Carrier and Wei, arXiv:cond-mat/0403409), while its gaps are usually too narrow, and its spin splittings have had only one test against measurement (Sakano et al., arXiv:1205.3005)."}, "notes": ["The bands, and so the gap, were made self-consistent with spin–orbit coupling, with no atom moved.", "The crystal has an inversion, which with time reversal keeps every level twofold, so no band's spins are split.", "Coordinates of k are in the reciprocal axes of the conventional cell.", "The remaining notes are on the crystal's structure and ground state.", "Nearly all the compounds of Fr from which the hull is built are copies of like elements' compounds, so a missing competing phase is likelier than usual.", "With spin–orbit coupling a gap in r²SCAN is usually too narrow, so it needn't be nearer the real one than the gap without."], "structure": {"cell": {"a": 9.476, "b": 9.767, "c": 7.53, "beta": 111.44}, "sites": [["Fr", "4e", 0, 0.1008, 0.25], ["Bi", "4e", 0, 0.5834, 0.25], ["C", "8f", 0.2106, 0.3849, 0.2466], ["O", "8f", 0.0736, 0.3953, 0.1108], ["O", "8f", 0.197, 0.2056, 0.7523], ["O", "8f", 0.2362, 0.4778, 0.3783]], "relaxed_in": "r²SCAN", "starting_structure": "a guess, made by putting other elements into another crystal's structure, with its cell estimated from like compounds, by learned potentials and a fit to DFT's volumes"}, "values": {"r²SCAN_gap_without_the_coupling_eV": 4.7, "r²SCAN_gap_with_the_coupling_eV": 3.87, "valence_top_at": "near k = (0.81, 0, −0.18)", "conduction_bottom_at": "zone-boundary point k = (0, 1, 0)", "valence_spin_splitting_meV": 0, "valence_spin_splitting_coefficient_α_eV_Å": 0, "conduction_spin_splitting_meV": 0, "conduction_spin_splitting_coefficient_α_eV_Å": 0}, "ground_state": {"method": "r²SCAN", "program": "dft", "energy_above_hull_meV_per_atom": 0, "magnetic_order": "none"}, "notes_on_the_results": {"notes": ["Without the coupling, neither edge is a threefold level that lies clear of the other bands, so no split-off energy is given.", "The remaining notes are on the crystal's structure and ground state.", "Without spin–orbit coupling, a wide gap in r²SCAN of an oxide of Bi is typically within about 10% of the measured edge of absorption."]}, "run_times": {"this_property": ["r²SCAN+SOC single point with band energies (20 atoms, 36 k-points, with a search for the band edges over many further k-points): 7.3 min on 16 vCPUs (Intel Xeon)."]}}